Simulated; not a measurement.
{"material": "amorphous Ge₁₇Se₆₈Te₁₅", "nominal_atomic_percent": {"Ge": 17.0, "Se": 68.0, "Te": 15.0}, "how_its_cells_were_made": "A learned potential (a NEP) cooled 6 melts of about 100 atoms (starting temperature 1200 K) at 0.7 K/ps, under 0.3 GPa, and another, PET-MAD, annealed them. VASP, in r²SCAN+rVV10 without spin, then relaxed each glass's atoms and volume at 0 K. The melts were cooled under a load, which was chosen to bring six trial glasses near their measured densities. So fast a quench leaves more disorder than a real glass has, and the composition may really crystallise or unmix.", "cell": "Number 6 of 6. One cell's values scatter about the glass's.", "atoms_in_the_cell": {"Ge": 17, "Se": 68, "Te": 15}, "structure": {"method": "A learned potential's quench, last relaxed in r²SCAN+rVV10 by our DFT code.", "cubic_cell_side_angstrom": 14.716, "positions_angstrom": {"Ge": [[13.75, 8.65, 1.5], [2.92, 3.61, 11.12], [12.67, 12.2, 9.76], [11.26, 8.47, 3.85], [3.61, 13.77, 10.03], [12.98, 0.92, 4.1], [6.85, 0.3, 5.93], [10.25, 1.29, 5.41], [0.73, 14.28, 2.81], [1.31, 9.82, 14.06], [10.81, 13.91, 12.16], [8.01, 10.06, 3.01], [3.55, 14.26, 5.05], [8.85, 9.0, 6.29], [1.04, 11.68, 11.66], [3.05, 4.66, 14.46], [5.96, 11.78, 9.91]], "Se": [[5.69, 13.76, 11.19], [11.05, 0.6, 10.25], [5.63, 2.31, 5.63], [6.26, 9.78, 11.16], [2.71, 10.06, 12.16], [0.52, 1.65, 3.99], [13.14, 13.8, 2.59], [14.62, 10.86, 9.76], [11.85, 9.99, 0.93], [4.77, 7.62, 8.06], [5.22, 9.53, 6.8], [1.95, 12.75, 4.16], [12.96, 6.99, 3.04], [11.1, 8.14, 6.18], [11.95, 10.68, 3.21], [3.66, 6.68, 0.86], [11.65, 8.03, 12.88], [8.61, 13.71, 13.09], [0.39, 10.33, 2.6], [11.02, 5.26, 0.49], [11.09, 11.65, 11.45], [0.21, 7.71, 14.39], [9.21, 8.0, 2.67], [13.23, 11.58, 6.19], [4.83, 4.76, 10.14], [12.06, 5.74, 13.12], [1.42, 14.22, 0.55], [11.31, 2.56, 3.69], [3.72, 1.91, 12.58], [8.27, 9.53, 8.56], [14.38, 11.46, 13.59], [8.08, 0.43, 7.97], [6.86, 13.12, 2.18], [5.72, 9.59, 2.86], [3.96, 0.88, 8.51], [8.6, 14.7, 4.32], [13.83, 3.14, 13.63], [12.19, 0.13, 6.18], [1.34, 6.5, 8.71], [8.63, 11.02, 5.1], [8.53, 11.7, 1.33], [14.51, 4.09, 0.98], [0.89, 5.95, 6.4], [9.21, 2.39, 7.25], [6.36, 3.0, 9.65], [1.35, 2.85, 9.44], [7.68, 7.17, 5.18], [5.91, 5.96, 1.04], [2.42, 10.04, 1.42], [1.69, 13.97, 11.41], [7.84, 11.96, 8.47], [11.55, 11.47, 7.81], [8.38, 1.85, 0.91], [1.93, 3.24, 1.28], [7.15, 10.8, 13.13], [14.28, 9.43, 6.29], [1.83, 5.23, 12.48], [13.25, 14.51, 9.93], [3.74, 11.68, 8.95], [1.69, 9.9, 7.06], [9.63, 8.24, 11.66], [5.02, 3.46, 13.84], [7.6, 1.06, 13.53], [12.37, 14.21, 13.9], [2.31, 0.58, 6.87], [5.45, 13.1, 5.88], [4.84, 11.96, 1.72], [8.11, 6.77, 9.08]], "Te": [[7.79, 6.92, 12.77], [11.74, 1.91, 14.42], [4.48, 1.24, 3.28], [3.39, 9.77, 5.06], [8.66, 4.33, 0.14], [13.75, 3.49, 10.14], [9.89, 5.0, 9.19], [6.74, 8.76, 14.61], [4.41, 5.91, 4.7], [8.48, 3.42, 11.0], [2.56, 4.15, 5.88], [6.49, 5.9, 7.08], [6.1, 4.36, 3.17], [3.94, 14.41, 0.77], [13.83, 6.31, 9.75]]}}, "density": {"method": "The volume that VASP's r²SCAN+rVV10 gave after the learned potential's quench.", "known_error": "It was about 4% under the measured density in 32 chalcogenide glasses and films.", "g_per_cm3": 4.44}, "thermal_conductivity": {"method": "Calculated by the harmonic theory of Allen and Feldman, in r²SCAN+rVV10 without spin, by our plane-wave PAW DFT code. That relaxed the cell's atoms again at its volume, to 0.003 eV/Å, and found its force constants by perturbation theory, at 300 eV and Γ. They were interpolated to 4×4×4 wavevectors, with the long-ranged forces of the Born charges. A mode's diffusivity sums its couplings to the others by the heat flux, and we gave that sum's delta function a Gaussian's standard deviation of 0.35 meV, which is four spacings of the lower half of the modes. The modes have Bose–Einstein statistics, and the structure is frozen at every temperature. Anharmonicity, the long free paths of sound waves, any electrons' heat and a film's interfaces are left out.", "known_error": "It usually reads low, and it failed its check on changes. For about 35 chalcogenide glasses and films at room temperature, it gave a median of about 0.75 of the measured value, and 0.6 to 1.15 for eight in ten. Most bulk selenides read about 0.7, as did Ge₂Sb₂Te₅, the best-measured film, while one laboratory's films and two Te-rich glasses mostly read high. It followed the changes among bulk Ge–Ga–Se glasses, but among like tellurides it did worse than assuming none. Other temperatures are unchecked, and many such glasses soften or crystallise below 600 K.", "at_300_k_w_per_m_k": 0.12, "along_x_y_and_z_at_300_k_w_per_m_k": [0.14, 0.1, 0.119], "by_temperature_w_per_m_k": {"100 K": 0.11, "150 K": 0.116, "200 K": 0.118, "250 K": 0.119, "300 K": 0.12, "400 K": 0.121, "500 K": 0.121, "600 K": 0.121}}, "dielectric_response": {"method": "Perturbation theory in r²SCAN+rVV10 by our DFT code, on one shifted k-point, with the ions' part from the harmonic modes at Γ. One soft mode can dominate that part in a cell.", "known_error": "These weren't checked against measurements, and defect levels in a quenched cell's gap can inflate them. In 99 chalcogenide cells the electronic constant was a median 6% above that of a method in VASP, and the static one 9%. In this cell, the program warned that the k-points may be too few for this response.", "electronic_dielectric_constant": 7.97, "static_dielectric_constant": 13.2, "mean_born_charges_e": {"Ge": 2.4, "Se": -0.72, "Te": 0.54}}, "run_times": ["r²SCAN+rVV10 relaxation, perturbation theory with a field and Allen–Feldman sums in our DFT code (100 atoms): 1,150 s on 16 vCPUs (AMD EPYC)."]}